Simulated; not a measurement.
{"material": "amorphous Sb₁₃Se₄₈Te₃₉", "nominal_atomic_percent": {"Sb": 13.0, "Se": 48.0, "Te": 39.0}, "how_its_cells_were_made": "A learned potential (a NEP) cooled 6 melts of about 100 atoms (starting temperature 1200 K) at 0.7 K/ps, under 0.3 GPa, and another, PET-MAD, annealed them. VASP, in r²SCAN+rVV10 without spin, then relaxed each glass's atoms and volume at 0 K. The melts were cooled under a load, which was chosen to bring six trial glasses near their measured densities. So fast a quench leaves more disorder than a real glass has, and the composition may really crystallise or unmix.", "cell": "Number 6 of 6. One cell's values scatter about the glass's.", "atoms_in_the_cell": {"Sb": 14, "Se": 49, "Te": 40}, "structure": {"method": "A learned potential's quench, last relaxed in r²SCAN+rVV10 by our DFT code.", "cubic_cell_side_angstrom": 15.014, "positions_angstrom": {"Sb": [[7.6, 3.0, 5.59], [3.9, 13.73, 2.39], [5.06, 5.96, 5.6], [5.41, 9.85, 6.6], [3.66, 2.28, 5.86], [5.85, 14.24, 6.38], [4.42, 9.05, 13.34], [14.7, 14.38, 2.81], [7.56, 14.04, 11.17], [13.36, 5.75, 5.34], [3.17, 5.66, 1.19], [3.99, 1.78, 10.07], [12.93, 1.6, 5.81], [1.92, 11.52, 14.73]], "Se": [[4.03, 11.58, 13.19], [0.05, 13.23, 7.66], [0.0, 14.08, 11.12], [5.95, 9.64, 0.44], [2.97, 11.31, 2.11], [6.39, 5.33, 10.63], [3.21, 14.48, 14.96], [7.8, 10.89, 6.28], [2.73, 8.97, 10.6], [3.59, 0.09, 7.3], [14.36, 10.12, 9.68], [11.13, 5.4, 3.99], [14.63, 2.58, 4.08], [5.58, 3.5, 7.24], [7.2, 3.82, 14.65], [11.54, 11.79, 14.77], [14.52, 11.78, 2.17], [10.41, 1.96, 14.18], [4.19, 3.43, 1.87], [1.81, 6.6, 5.62], [5.54, 13.02, 9.83], [3.45, 5.07, 9.27], [11.74, 4.95, 13.26], [5.99, 2.46, 11.68], [0.82, 4.58, 1.39], [12.36, 7.35, 7.13], [12.82, 3.77, 7.46], [2.95, 5.0, 4.22], [3.88, 14.26, 10.96], [4.6, 12.2, 5.22], [5.9, 0.9, 4.39], [6.99, 5.16, 4.06], [9.47, 12.67, 10.02], [2.23, 1.81, 12.08], [9.08, 4.71, 7.08], [0.68, 1.47, 5.96], [13.51, 2.7, 11.33], [11.63, 14.17, 12.86], [7.02, 7.52, 7.37], [8.98, 10.5, 2.21], [6.24, 13.19, 1.41], [7.71, 12.59, 13.3], [7.66, 2.49, 1.47], [8.11, 1.07, 7.87], [12.76, 0.28, 1.4], [13.22, 13.79, 4.86], [1.91, 10.19, 6.8], [3.7, 5.17, 13.54], [1.98, 8.82, 14.56]], "Te": [[13.91, 6.36, 1.13], [1.97, 8.57, 3.97], [12.88, 12.71, 11.19], [10.43, 2.88, 8.22], [13.5, 9.64, 6.26], [12.28, 4.18, 2.09], [4.94, 8.59, 4.1], [7.07, 11.83, 3.51], [14.29, 0.43, 14.34], [0.62, 9.49, 11.98], [4.79, 2.95, 14.08], [13.85, 8.14, 3.58], [12.67, 9.63, 13.91], [8.42, 8.17, 3.1], [10.49, 1.23, 11.75], [0.27, 12.04, 5.37], [6.45, 7.77, 9.87], [10.35, 6.26, 9.53], [9.51, 8.91, 6.49], [1.41, 11.46, 8.95], [7.58, 10.1, 12.71], [9.43, 14.04, 6.99], [13.31, 6.74, 12.32], [1.6, 1.42, 0.53], [8.65, 0.41, 0.33], [11.19, 11.06, 5.57], [14.43, 1.16, 9.56], [9.45, 14.49, 4.21], [8.85, 4.76, 11.34], [8.49, 10.27, 10.0], [9.73, 6.41, 14.16], [1.75, 3.55, 7.7], [11.87, 0.01, 8.48], [10.41, 2.08, 4.11], [11.96, 11.44, 2.25], [11.21, 8.08, 0.8], [1.76, 6.42, 10.58], [11.28, 8.32, 11.09], [6.91, 7.3, 0.83], [0.73, 3.89, 12.06]]}}, "density": {"method": "The volume that VASP's r²SCAN+rVV10 gave after the learned potential's quench.", "known_error": "It was about 4% under the measured density in 32 chalcogenide glasses and films.", "g_per_cm3": 5.24}, "thermal_conductivity": {"method": "Calculated by the harmonic theory of Allen and Feldman, in r²SCAN+rVV10 without spin, by our plane-wave PAW DFT code. That relaxed the cell's atoms again at its volume, to 0.003 eV/Å, and found its force constants by perturbation theory, at 300 eV and Γ. They were interpolated to 4×4×4 wavevectors. The long-ranged forces of the Born charges are left out in this cell, where the filled and empty levels at that k-point, which may be a defect's, lie within 0.5 eV, and the levels there are smeared by 0.05 eV. A mode's diffusivity sums its couplings to the others by the heat flux, and we gave that sum's delta function a Gaussian's standard deviation of 0.29 meV, which is four spacings of the lower half of the modes. The modes have Bose–Einstein statistics, and the structure is frozen at every temperature. Anharmonicity, the long free paths of sound waves, any electrons' heat and a film's interfaces are left out.", "known_error": "It usually reads low, and it failed its check on changes. For about 35 chalcogenide glasses and films at room temperature, it gave a median of about 0.75 of the measured value, and 0.6 to 1.15 for eight in ten. Most bulk selenides read about 0.7, as did Ge₂Sb₂Te₅, the best-measured film, while one laboratory's films and two Te-rich glasses mostly read high. It followed the changes among bulk Ge–Ga–Se glasses, but among like tellurides it did worse than assuming none. Other temperatures are unchecked, and many such glasses soften or crystallise below 600 K.", "cautions": ["Some of these results are doubtful; see the notes after them."], "at_300_k_w_per_m_k": 0.147, "along_x_y_and_z_at_300_k_w_per_m_k": [0.166, 0.146, 0.128], "by_temperature_w_per_m_k": {"100 K": 0.136, "150 K": 0.143, "200 K": 0.145, "250 K": 0.146, "300 K": 0.147, "400 K": 0.148, "500 K": 0.148, "600 K": 0.148}, "notes_on_the_results": {"cautions": ["In this cell, some interpolated modes away from Γ are imaginary, and are left out."]}}, "run_times": ["r²SCAN+rVV10 relaxation, perturbation theory and Allen–Feldman sums in our DFT code (103 atoms): 3,792 s on 16 vCPUs (AMD EPYC)."]}